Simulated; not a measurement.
{"formula": "Ba3Sr2As3", "space_group": "P6_3/mcm", "property": "band gap and magnetic moments under pressure", "method": {"name": "r²SCAN+rVV10, from cells of slightly less and more volume with the shape and atoms relaxed, at 0 K", "program": "dft", "known_error": "In our tests of r²SCAN on nine mostly stiff crystals without moments, the gap's dE/d ln V was on average 1.0 eV from the measured one and its dE/dP 7 meV per GPa, though a soft crystal's error per GPa can be many times that, and those tests say nothing of a magnet's slopes."}, "notes": ["The remaining notes are on the crystal's structure and ground state.", "r²SCAN+rVV10 can choose the wrong magnetic order, or give one to a crystal that really has none."], "caution": "Some of these results are doubtful; see the notes after them.", "values": {"gap_slope_with_pressure_meV_per_GPa": 46.8, "gap_slope_with_log_volume_eV": -1.55, "least_direct_gap_slope_with_log_volume_eV": -1.27, "log_moment_slope_with_log_volume": 0.01, "hydrostatic_bulk_modulus_GPa": 33.1}, "structure": {"cell": {"a": 9.305, "c": 7.336}, "sites": [["Ba", "6g", 0.2563, 0, 0.25], ["Sr", "4d", "1/3", "2/3", 0], ["As", "6g", 0.605, 0, 0.25]], "relaxed_in": "r²SCAN+rVV10", "starting_structure": "a calculated one, made by putting other elements into a structure from the Materials Project or the Crystallography Open Database and relaxing it with the learned potential PET-OMat"}, "ground_state": {"method": "r²SCAN+rVV10", "program": "dft", "energy_above_hull_meV_per_atom": 18, "band_gap_eV": 0.42, "magnetic_order": "ferromagnetic", "kind_of_order_is_decided_in_this_method": false}, "notes_on_the_results": {"notes": ["With 2% less and more volume (steps of 0.02 in ln V), and the shape and atoms relaxed, in the same magnetic order, the pressure changes by +0.69 and −0.63 GPa, which is a bulk modulus of 33.1 GPa. Each 1% of volume changes a by 0.23% and c by 0.54%.", "The r²SCAN+rVV10 gap changes by +27 meV when squeezed and by −35 meV when stretched, so dE/d ln V is −1.55 eV and dE/dP is 46.8 meV per GPa.", "The least direct gap changes by +22 meV when squeezed and by −28 meV when stretched, so its dE/d ln V is −1.27 eV and its dE/dP is 38.3 meV per GPa.", "The integral of the spin density's size, which is 0.13 μB per atom, changes by −0.02% when squeezed and by +0.03% when stretched, so d ln m/d ln V is 0.01. The net moment doesn't change.", "Its elastic constants didn't settle whether the structure is mechanically stable, and these results are for it with its symmetry kept.", "The remaining notes are on the crystal's structure and ground state.", "The magnetic order is undecided, since a rougher run with opposed spins, which are slight within the atomic spheres, ended near or below parallel spins and wasn't followed up.", "In r²SCAN+rVV10, a gap as narrow as this crystal's is often half the real one, or less."]}, "run_times": {"this_property": ["r²SCAN+rVV10 relaxation in a fixed cell, 5 runs (16 atoms, 80 k-points, spin-polarised): from 10 s (2 steps) to 30 s (3 steps) on 16 vCPUs, summing to 1.8 min.", "r²SCAN+rVV10 single point with band energies, 3 runs (16 atoms, 80 k-points, bands at 20 k-points, spin-polarised): 16 to 20 s each on 16 vCPUs (Intel Xeon), summing to 53 s.", "Together these used 42 vCPU-minutes."]}}